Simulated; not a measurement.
{"formula": "LiTaO3", "space_group": "P-1", "property": "dielectric response", "method": {"name": "r²SCAN perturbation theory, at 0 K", "program": "dft", "known_error": "In our tests against measurements, in r²SCAN, electronic permittivities under 5, in transition metals' compounds, were typically 10% off (4 crystals), and static ones under 20 were 4% off (85, mostly measured at room temperature)."}, "notes": ["The indices and the reflectance, at normal incidence, hold well below the gap and above the vibrations, and the polarisability is by Clausius and Mossotti's relation. A single permittivity is a mean over directions, and the single index and the reflectance follow from the mean electronic permittivity. The principal indices are listed lowest first, and the birefringence is their spread.", "Tensors have x along a and y in the plane of a and b, and a Born tensor is that of the atom at its site's listed position, with a row for each direction of the field. An element's sites are numbered in the structure's order.", "The listed frequencies are harmonic, at Γ and transverse, with each degenerate set given once. Stability away from Γ wasn't calculated.", "The values leave out spin–orbit coupling.", "The remaining notes are on the crystal's structure and ground state.", "In a wide-gap oxide of Ti, V, Nb, Ta, Mo or W, the gap in r²SCAN is typically 0 to 15% below the measured edge of absorption, by our tests."], "structure": {"cell": {"a": 5.082, "b": 5.159, "c": 5.316, "alpha": 77.25, "beta": 64.97, "gamma": 79.41}, "sites": [["Li", "2i", 0.2043, 0.4563, 0.1637], ["Ta", "2i", 0.3287, 0.0209, 0.8138], ["O", "2i", 0.0268, 0.7714, 0.9433], ["O", "2i", 0.3308, 0.1974, 0.4553], ["O", "2i", 0.4552, 0.7588, 0.1064]], "relaxed_in": "r²SCAN", "starting_structure": "a calculated one from the Alexandria database"}, "values": {"static_permittivity": 12.9, "electronic_permittivity": 3.61, "ionic_permittivity": 9.27, "refractive_index": 1.9, "principal_refractive_indices": [1.69, 1.974, 2.019], "birefringence": 0.329, "reflectance_below_the_gap": 0.096, "electronic_polarisability_Å3_per_formula_unit": 6.8, "static_permittivity_tensor": [[15.4, 0.49, 0], [0.49, 8.22, 2.05], [0, 2.05, 15.0]], "electronic_permittivity_tensor": [[3.9, 0.05, -0.03], [0.05, 2.89, 0.2], [-0.03, 0.2, 4.04]], "born_charges_e": [{"site": "Li", "mean": 1.22, "tensor": [[1.14, 0.06, 0.13], [-0.01, 1.57, -0.07], [0.09, -0.09, 0.94]]}, {"site": "Ta", "mean": 5.46, "tensor": [[6.3, 0.05, -0.05], [0.09, 3.29, 0.61], [-0.17, 0.65, 6.79]]}, {"site": "O1", "mean": -2.24, "tensor": [[-3.11, -0.15, 1.24], [-0.08, -1.81, -0.22], [1.07, -0.29, -1.81]]}, {"site": "O2", "mean": -2.23, "tensor": [[-1.31, 0.52, -0.16], [0.43, -1.34, -0.29], [-0.02, -0.34, -4.03]]}, {"site": "O3", "mean": -2.21, "tensor": [[-3.03, -0.48, -1.16], [-0.43, -1.72, -0.03], [-0.97, 0.07, -1.88]]}], "infrared_active_frequencies_cm-1": [238, 246, 262, 302, 341, 380, 396, 438, 478, 550, 604, 797], "permittivity_that_each_adds": [0.21, 0.02, 0.38, 2.1, 2.84, 1.09, 1.24, 0.56, 0.06, 0.36, 0.39, 0.01], "other_optical_frequencies_cm-1": [87, 178, 214, 220, 243, 288, 318, 357, 387, 501, 515, 565, 662, 673, 729], "highest_polar_longitudinal_frequency_cm-1": 809}, "measured": ["Measured on LiTaO3 (R3c): electronic permittivity 4.527 (single crystal, along c, 300 K, polarized infrared reflectivity).", "Measured on LiTaO3 (R3c): electronic permittivity 4.75 (single crystal, at 500 nm, along c, square of index near 500 nm, not long-wavelength limit).", "Measured on LiTaO3 (R3c): refractive index 2.175 (single crystal, at 589 nm).", "Measured on LiTaO3 (R3c): refractive index 2.18 (at 633 nm, zero field).", "Measured on LiTaO3 (R3c): refractive index 2.1834 (single crystal, at 600 nm).", "Measured on LiTaO3 (R3c): size of the birefringence 0.006 (single crystal, at 589 nm).", "Measured on LiTaO3 (R3c): static permittivity 43 (300 K, at 1 MHz)."], "ground_state": {"method": "r²SCAN", "program": "dft", "energy_above_hull_meV_per_atom": 63, "magnetic_order": "none"}, "notes_on_the_results": {"notes": ["Of the 9.27 that the ions add to the mean permittivity, 2.84 comes from the vibration at 341 cm⁻¹ (kinetic energy 62% O and 30% Li), 2.10 from that at 302 cm⁻¹ (76% O and 16% Li) and 1.24 from that at 396 cm⁻¹ (95% O). The lowest vibration that adds 0.1 or more is at 238 cm⁻¹ (65% Li and 28% O), and adds 0.21. The polar vibrations' mean frequency, weighted by what each adds and taken over inverse squares, is 345 cm⁻¹.", "The lowest optical vibration's kinetic energy is 96% Ta, and the highest one's 100% O.", "The structure's symmetry forbids piezoelectricity.", "The remaining notes are on the crystal's structure and ground state.", "The crystal lies 63 meV per atom above another structure of this formula, a measured one (COD 2101846) in space group R3c."]}, "run_times": {"this_property": ["r²SCAN DFPT Γ-point phonons, permittivity and Born charges with their ground state (10 atoms, 80 k-points, further k-points of its own for the field's response): 16 s on 16 vCPUs (AMD EPYC)."]}}